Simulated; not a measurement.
{"formula": "BaSr3Co4O12", "space_group": "P1", "property": "dielectric response", "method": {"name": "r²SCAN+U (U = 2.3 eV on Co) finite displacements for the vibrations and the Born charges, by forces and Berry phases, and PBEsol+U (U = 3.32 eV on Co) perturbation theory for the electronic permittivity, at 0 K, in its magnetic order", "program": "dft", "known_error": "In our tests on magnetic insulators, nearly all with a U, PBEsol's electronic permittivity on its own structures was typically 17% above the measured one (17 crystals, whose mean errors ran from 5 to 40%), and in CrN, where it stood in as it does here, both permittivities were about 35% above those of one measured film."}, "notes": ["The indices and the reflectance, at normal incidence, hold well below the gap and above the vibrations, and the polarisability is by Clausius and Mossotti's relation. A single permittivity is a mean over directions, and the single index and the reflectance follow from the mean electronic permittivity. The principal indices are listed lowest first, and the birefringence is their spread.", "Tensors have x along a and y in the plane of a and b, and a Born tensor is that of the atom at its site's listed position, with a row for each direction of the field. An element's sites are numbered in the structure's order.", "The listed frequencies are harmonic, at Γ and transverse, with each degenerate set given once. Stability away from Γ wasn't calculated.", "The static permittivity is for a cell that keeps its shape, so it leaves out any part from a piezoelectric strain.", "The remaining notes are on the crystal's structure and ground state.", "In our tests on oxides, the gap in r²SCAN with a U missed measured ones by 0.5 eV on average, and was about as often too wide as too narrow.", "r²SCAN+U can choose the wrong magnetic order, or give one to a crystal that really has none.", "With a U, an order of the d orbitals can distort a crystal far more than it really does."], "caution": "The crystal's structure or ground state is in some doubt; see the notes after the results.", "values": {"static_permittivity": 17.6, "electronic_permittivity": 6.21, "ionic_permittivity": 11.4, "refractive_index": 2.49, "principal_refractive_indices": [2.201, 2.217, 2.978], "birefringence": 0.777, "reflectance_below_the_gap": 0.183, "electronic_polarisability_Å3_per_formula_unit": 38.0, "static_permittivity_tensor": [[25.7, 0.4, -0.2], [0.4, 13.4, 0.1], [-0.2, 0.1, 13.6]], "electronic_permittivity_tensor": [[8.85, 0.08, -0.25], [0.08, 4.89, 0.03], [-0.25, 0.03, 4.89]], "born_charges_e": [{"site": "Ba", "mean": 3.0, "tensor": [[2.61, -0.02, -0.06], [-0.01, 3.23, 0], [-0.25, 0.01, 3.16]]}, {"site": "Sr1", "mean": 2.76, "tensor": [[2.38, 0.01, 0.06], [-0.02, 2.93, 0], [0.29, -0.01, 2.98]]}, {"site": "Sr2", "mean": 2.83, "tensor": [[2.55, 0, -0.08], [-0.02, 2.99, 0], [-0.21, 0, 2.95]]}, {"site": "Sr3", "mean": 2.78, "tensor": [[2.46, -0.01, 0.09], [-0.01, 2.9, -0.01], [0.32, -0.01, 2.98]]}, {"site": "Co1", "mean": 2.98, "tensor": [[5.56, 0.11, -0.09], [0.04, 1.48, 0.07], [-0.36, 0.05, 1.9]]}, {"site": "Co2", "mean": 3.02, "tensor": [[5.65, 0.31, -0.19], [0.12, 1.46, 0.19], [-0.29, 0.17, 1.94]]}, {"site": "Co3", "mean": 3.04, "tensor": [[5.73, -0.03, -0.44], [0.06, 2.01, -0.03], [-0.23, -0.02, 1.38]]}, {"site": "Co4", "mean": 2.99, "tensor": [[5.59, -0.02, -0.27], [0.18, 1.91, -0.09], [-0.24, -0.08, 1.47]]}, {"site": "O1", "mean": -1.96, "tensor": [[-2.69, -0.22, 0.16], [-0.31, -1.88, 0.4], [0.18, 0.45, -1.32]]}, {"site": "O2", "mean": -1.97, "tensor": [[-2.71, 0.08, 0.16], [0.16, -1.86, -0.46], [0.04, -0.47, -1.33]]}, {"site": "O3", "mean": -1.94, "tensor": [[-2.7, -0.05, -0.1], [0.02, -0.91, -0.03], [-0.04, -0.04, -2.21]]}, {"site": "O4", "mean": -1.88, "tensor": [[-2.6, -0.02, -0.09], [0.01, -0.91, -0.01], [-0.02, -0.01, -2.12]]}, {"site": "O5", "mean": -1.98, "tensor": [[-2.83, 0.1, 0.19], [0.2, -1.86, -0.52], [0.12, -0.52, -1.24]]}, {"site": "O6", "mean": -1.96, "tensor": [[-2.77, -0.13, 0.18], [-0.25, -1.87, 0.5], [0.15, 0.51, -1.23]]}, {"site": "O7", "mean": -1.97, "tensor": [[-2.76, -0.03, 0.3], [0, -0.93, -0.02], [0.42, -0.04, -2.22]]}, {"site": "O8", "mean": -1.93, "tensor": [[-2.76, -0.2, -0.01], [-0.16, -1.81, -0.49], [-0.07, -0.49, -1.24]]}, {"site": "O9", "mean": -1.89, "tensor": [[-2.61, 0.14, -0.03], [0.02, -1.86, 0.48], [-0.03, 0.5, -1.21]]}, {"site": "O10", "mean": -1.97, "tensor": [[-2.7, 0.15, -0.01], [0.05, -1.9, 0.45], [-0.05, 0.45, -1.3]]}, {"site": "O11", "mean": -1.97, "tensor": [[-2.73, -0.17, -0.02], [-0.09, -1.88, -0.45], [-0.07, -0.45, -1.31]]}, {"site": "O12", "mean": -1.99, "tensor": [[-2.69, -0.01, 0.24], [0, -1.24, -0.01], [0.34, -0.02, -2.04]]}], "infrared_active_frequencies_cm-1": [67, 75, 82, 90, 96, 98, 101, 107, 114, 121, 130, 143, 146, 150, 154, 165, 167, 183, 199, 229, 255, 302, 304, 308, 309, 329, 341, 350, 368, 413, 417, 423, 427, 436, 444, 452, 455, 460, 465, 484, 492, 497, 501, 506, 513, 535, 546, 560, 576, 589, 596, 611, 636, 662, 666, 672, 683], "permittivity_that_each_adds": [1.67, 0.3, 0.04, 0.02, 1.82, 0.0, 0.13, 0.07, 0.0, 0.11, 1.08, 0.54, 0.32, 0.18, 1.18, 0.06, 0.58, 0.24, 0.05, 0.02, 0.0, 0.0, 0.0, 0.0, 0.0, 0.0, 0.0, 0.0, 0.0, 0.34, 0.13, 0.03, 0.04, 0.01, 0.01, 0.01, 0.0, 0.08, 0.16, 1.45, 0.0, 0.0, 0.0, 0.0, 0.01, 0.0, 0.01, 0.01, 0.01, 0.32, 0.03, 0.31, 0.01, 0.0, 0.01, 0.0, 0.0], "other_optical_frequencies_cm-1": [], "highest_polar_longitudinal_frequency_cm-1": 683}, "structure": {"cell": {"a": 4.857, "b": 5.493, "c": 9.394, "alpha": 90.08, "beta": 90.68, "gamma": 90.03}, "sites": [["Ba", "1a", 0, 0, 0], ["Sr", "1a", 0.012, 0.5001, 0.5017], ["Sr", "1a", 0.5037, 0.4985, 0.1692], ["Sr", "1a", 0.5166, 0.9992, 0.6674], ["Co", "1a", 0.1762, 0.4996, 0.8305], ["Co", "1a", 0.3529, 0.9995, 0.3407], ["Co", "1a", 0.6762, 0.4997, 0.8301], ["Co", "1a", 0.8533, 0.9998, 0.3405], ["O", "1a", 0.095, 0.2271, 0.2662], ["O", "1a", 0.1063, 0.772, 0.2662], ["O", "1a", 0.119, 0, 0.4923], ["O", "1a", 0.4082, 0.4998, 0.6797], ["O", "1a", 0.4323, 0.7233, 0.9081], ["O", "1a", 0.4355, 0.2757, 0.9077], ["O", "1a", 0.5893, 0.0002, 0.1886], ["O", "1a", 0.6078, 0.2251, 0.4153], ["O", "1a", 0.6177, 0.7742, 0.415], ["O", "1a", 0.9141, 0.7223, 0.7521], ["O", "1a", 0.9174, 0.277, 0.7519], ["O", "1a", 0.9365, 0.4999, 0.9828]], "relaxed_in": "r²SCAN+U (U = 2.3 eV on Co)", "starting_structure": "a calculated one from the Materials Project"}, "ground_state": {"method": "r²SCAN+U", "program": "dft", "energy_above_hull_meV_per_atom": 8, "magnetic_order": "ferrimagnetic"}, "notes_on_the_results": {"notes": ["Perturbation theory here doesn't take r²SCAN with spin, so the electronic permittivity is PBEsol+U's, on the same structure. HSE06 gave no electronic permittivity. In HSE06 the crystal doesn't keep its magnetic order. So PBEsol stood in for HSE06, with a U of 3.32 eV on Co. In our tests PBEsol+U's value was 8 to 34% above HSE06's in seven magnets, and 81% in one with a narrow gap, so it doesn't compare well with another crystal's in HSE06.", "Of the 11.4 that the ions add to the mean permittivity, 1.82 comes from the vibration at 96 cm⁻¹ (kinetic energy 66% Sr, 18% Co and 13% O), 1.67 from that at 67 cm⁻¹ (63% Sr, 16% Co and 14% O) and 1.45 from that at 484 cm⁻¹ (65% O and 35% Co). The polar vibrations' mean frequency, weighted by what each adds and taken over inverse squares, is 115 cm⁻¹.", "The lowest optical vibration's kinetic energy is 63% Sr, 16% Co and 14% O, and the highest one's 74% O and 26% Co.", "For comparison, the crystal was relaxed again and calculated wholly in PBEsol, with a U of 3.32 eV on Co. Its volume there is 1.9% smaller. Its gap on the k-mesh is then 0.96 eV. That gives a mean electronic permittivity of 6.37 and a static one of 18.0, with the lowest vibration at 65 cm⁻¹. That relaxation, and any run in PBEsol with phonons or Berry phases, count in this record's times, but not in its values.", "The remaining notes are on the crystal's structure and ground state.", "The crystal's relaxation moved far from the starting structure.", "The crystal's structure is within 0.1 Å of space group Pm.", "The crystal's relaxation began in space group Pmm2 with 20 atoms in the primitive cell, and didn't keep that symmetry.", "Its opposed Co moments are equal, as in an antiferromagnet, and it counts as ferrimagnetic only because no symmetry relates their sites.", "The pattern of the opposed spins is in doubt, since the order that was lowest in rougher runs seems to lack a change of structure by which the ground state gained."]}, "run_times": {"this_property": ["r²SCAN+U finite-difference Γ-point phonons with their ground state (20 atoms, 60 k-points, spin-polarised): 53 min on 16 vCPUs (AMD EPYC).", "r²SCAN+U single point with Berry-phase polarisation, 121 runs (20 atoms, 108 k-points, spin-polarised): 36 to 72 s each on 16 vCPUs, summing to 1.7 h.", "HSE06 single point (20 atoms, 16 k-points, spin-polarised): 27 min on 16 vCPUs (AMD EPYC).", "PBEsol+U single point, 6 runs (20 atoms, spin-polarised): from 21 s (24 k-points, light settings) to 54 s (50 k-points) on 4 vCPUs, summing to 3.1 min.", "PBEsol+U single point, 2 runs (20 atoms, spin-polarised): 44 s (150 k-points) and 57 s (192 k-points) on 16 vCPUs (AMD EPYC).", "PBEsol+U search for the lowest filling of the orbitals, 3 runs (20 atoms, 12 k-points, spin-polarised, light settings): 19 s to 1.8 min each on 4 vCPUs (AMD EPYC), summing to 2.7 min.", "PBEsol+U single point with band energies, 4 runs (20 atoms, 150 k-points, spin-polarised): from 41 s (bands at 60 k-points) to 81 s (bands at 252 k-points) on 16 vCPUs (AMD EPYC), summing to 3.9 min.", "PBEsol+U DFPT permittivity and Born charges with their ground state (20 atoms, 96 k-points, 720-point k-mesh for the field's response in a reduced basis, spin-polarised): 7.7 min on 32 vCPUs (AMD EPYC).", "PBEsol+U relaxation, 2 runs (20 atoms, spin-polarised): 54 s (150 k-points, 2 steps) and 1.9 min (72 k-points, 14 steps) on 16 vCPUs.", "PBEsol+U DFPT Γ-point phonons, permittivity and Born charges with their ground state (20 atoms, 96 k-points, 720-point k-mesh for the field's response in a reduced basis, spin-polarised): 40 min on 32 vCPUs (Intel Xeon).", "Together these used 76 vCPU-hours."]}}